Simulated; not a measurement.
{"formula": "BaTiO3", "space_group": "P4mm", "property": "point defect", "of": {"defect": "La on Ti's site"}, "method": {"name": "DD-RSH-CAM supercell at one k-point, with the atoms relaxed from where r²SCAN left them after a search in PBEsol, and corrected for its size, with r²SCAN's changes of energy in a larger supercell of 130 atoms", "program": "VASP 6.6.1, with our DFT code for the band gap and the permittivities, and pydefect 0.10.1 for the correction", "known_error": "Four deep acceptors' levels were 0.4 to 1.2 eV deeper than measured; those tests had no larger supercell and no relaxation in the hybrid. This method failed a later check on impurities of many sorts, though it would have passed without the cases in Ge. It missed 6 of 24 measured levels, and we allowed at most a fifth. With each missed one put at a band edge, it was off by 19% of the gap on average, and a guess of mid-gap by 28%. That leaves out 82 more, which it hadn't settled or hadn't been run for. Of the 17 in hosts other than Ge it missed 3, and was off by 14%, against that guess's 25%."}, "notes": ["Charges from +1 to −1 were calculated, in a supercell of 60 atoms whose images lie 9.8 Å apart. There, at one mean-value k-point, away from Γ, VASP relaxed 13 defect structures with PBEsol, and then, with r²SCAN, the best at each charge that the defect held. A relaxation stops, often at its first step in the second functional, once it is predicted to gain under 4 meV more in the first or 8 meV in the second, and that gain is counted. One that runs out of steps may have up to 50 meV left. The size correction (after Kumagai and Oba) uses a static permittivity taken as 21 to over 200 by axis. In our DFT code's perturbation theory with r²SCAN a polar vibration is imaginary, at 129i cm⁻¹, so the crystal has no static permittivity of its own, and that vibration is taken as real and very soft.", "Where La has a partly filled d or f shell, its levels are less sure, since its starting structures and spins come from semilocal functionals, and a hybrid too can misplace such a shell.", "Only the nearest neighbours are listed, so longer bonds may be left out.", "The remaining notes are on the crystal's structure and ground state.", "The gap in r²SCAN is typically 20 to 30% too narrow, by our tests."], "caution": "Some of these results are doubtful; see the notes after them.", "values": {"host_band_gap_eV": 4.34, "stable_charges": [0, -1], "further_charges_may_be_stable": true, "transition_levels": [{"charges": "0/-1", "above_valence_band_eV": 1.06, "below_conduction_band_eV": 3.28}], "capture_of_a_carrier": {"charge_before": 0, "captures": "electron", "zero_phonon_line_eV": 3.28, "relaxation_energy_eV": 1.31, "mean_phonon_energy_meV": 57, "huang_rhys_factor": 23.0, "classical_barrier_to_nonradiative_capture_eV": 0.74, "emission_peak_if_radiative_eV": 1.97, "emission_width_at_300_K_eV": 0.72}}, "structure": {"cell": {"a": 3.972, "c": 4.113}, "sites": [["Ba", "1a", 0, 0, 0], ["Ti", "1b", 0.5, 0.5, 0.4819], ["O", "1b", 0.5, 0.5, 0.0391], ["O", "2c", 0.5, 0, 0.5222]], "relaxed_in": "r²SCAN", "starting_structure": "a measured one from the Crystallography Open Database"}, "ground_state": {"method": "r²SCAN", "program": "our DFT code", "energy_above_hull_meV_per_atom": 0, "magnetic_order": "none"}, "notes_on_the_results": {"notes": ["By its imaginary polar vibration the perfect crystal would distort at 0 K, and these numbers are for the undistorted form.", "VASP then relaxed the perfect cell and three of the defect's structures in DD-RSH-CAM, on the same lattice. The perfect cell's atoms moved by up to 0.03 Å, which gained 0.13 eV, and the defect's structures were given the same moves beforehand. The valence-band top is the perfect cell's highest level, moved by r²SCAN's step from its k-point to the true top. The gap of 4.34 eV is DD-RSH-CAM's by our DFT code on r²SCAN's structure, plus the 0.06 eV by which relaxing widened it at the cell's k-point. DD-RSH-CAM's share of exact exchange falls from 100% at short range to 18% at long range, which is the inverse of the crystal's electronic permittivity, and is half way between at 0.3 Å. Where a band edge is made of d levels whose shell isn't full, DD-RSH-CAM's gap can be far too wide: by 1 to 3 eV in the monoxides from MnO to NiO (Liu et al., 2020, J. Phys.: Condens. Matter 32, 015502). In our tests it is 0.7 eV too wide in TiO₂, whose shell is empty, and in LiCoO₂, whose cobalt has no moment, it is 6.5 eV where HSE06 gives 4.2.", "With r²SCAN, VASP also relaxed the states that are stable or nearly so in a larger supercell, of 130 atoms whose images lie 12.6 Å apart, and corrected them likewise. That changed their energies by −0.15 eV at 0 and −0.11 eV at −1. DD-RSH-CAM wasn't run in that cell, and its energies at those charges are given the same changes.", "As the Fermi level rises through the gap, the defect's charge goes from 0 to −1. (0/−1) lies 1.06 eV above the valence-band top and 3.28 eV below the conduction-band bottom. No positive state was found to be stable in the gap (but no starting structure put a second hole into the first one's distortion).", "Counting from the valence-band top, the study from r²SCAN's energies, in HSE06's gap of 3.3 eV, has (0/−1) at 0.41 eV. That puts (0/−1) 2.90 eV below HSE06's conduction-band bottom. That study's energy at a charge of 0 isn't plain r²SCAN's, whose self-interaction tends to spread a carrier. The trapped hole's energy is taken from its orbital, as calculated in the same structure without that carrier.", "At a charge of −1, it has 6 O at 2.24 to 2.37 Å, where Ti had 6 O at 1.78 to 2.33 Å. At a charge of 0, with one unpaired electron and 67% of the atoms' spin on one O, it has 6 O at 2.23 to 2.36 Å, where Ti had 6 O at 1.78 to 2.33 Å.", "At a charge of +1 it can rearrange, but the best such structure that was found misses being stable by 0.54 eV where it comes nearest: it has 6 O at 2.16 to 2.36 Å, where Ti had 6 O at 1.78 to 2.33 Å, and one O atom has moved 1.7 Å off its site, and two O have formed a bond of 1.44 Å.", "The defect's own relaxation in DD-RSH-CAM gained 0.14 eV at +1, 0.10 eV at 0 and 0.06 eV at −1. With self-interaction taken out, the study in r²SCAN traps a hole 0.41 eV from the valence-band top, at a charge of 0. Methods can differ by half an eV or more on such a carrier, even on one structure.", "At a charge of 0 the defect can capture an electron from the conduction-band bottom, which frees 3.28 eV. The atoms then move, by 2.7 amu^½ Å in mass-weighted distance, and give 1.31 eV to phonons, so the emission peaks at 1.97 eV. Of that relaxation, 0.28 eV is the correction for the cell's size, mostly for the ions' polarisation beyond it. The motion and its forces are only those within the cell. By the forces that set off that motion, the phonons' mean energy is 57 meV, and so the Huang–Rhys factor is 23. That makes the band 0.64 eV wide at half its height in the cold, and 0.72 eV at 300 K. The two states' parabolas cross 0.74 eV up, which is the classical barrier to capture without light. Any error in DD-RSH-CAM's gap passes into these energies. Stiff modes rule the phonons' mean energy, so the Huang–Rhys factor is a lower bound. This hybrid's light wasn't checked against measurement.", "Another form of this crystal is 2 meV per atom lower, so this one may be unstable to a distortion that this supercell can't hold.", "The functionals r²SCAN, HSE06 and DD-RSH-CAM agree that this defect can turn negative (an acceptor level), and that it is stable at a charge of 0 and −1. A level counts here however deep it is, and needn't dope the crystal. Further charges may be stable in each. The one level that can be compared is (0/−1): r²SCAN, HSE06 and DD-RSH-CAM put it 12%, 10% and 24% of the way up their gaps, and differ by 14% of the gap. These results aren't independent: each hybrid starts from r²SCAN's structures and spins and tries no other charge, and r²SCAN takes HSE06's band edges."]}, "run_times": {"this_property": ["Our DFT code, r²SCAN DFPT permittivity and Born charges with their ground state (5 atoms, 250 k-points, further k-points of its own for the field's response): 17 s on 4 vCPUs (Intel Xeon).", "Our DFT code, RPA@r²SCAN dielectric matrix at one q-point with its ground state (5 atoms, 8 k-points, 582 empty bands, 150 eV screening cutoff): 5 s on 4 vCPUs (AMD EPYC).", "Our DFT code, DD-RSH-CAM single point (5 atoms, 128 k-points): 12 s on 16 vCPUs (AMD EPYC).", "Our DFT code, r²SCAN single point (5 atoms, 128 k-points): 5 s on 4 vCPUs (AMD EPYC).", "Our DFT code, HSE06 single point (5 atoms, 128 k-points): 11 s on 16 vCPUs (AMD EPYC).", "Our DFT code, r²SCAN single point with band energies (5 atoms, 250 k-points, bands at 4 k-points): 5 s on 4 vCPUs (AMD EPYC).", "Our DFT code, r²SCAN DFPT Γ-point phonons, permittivity and Born charges with their ground state (5 atoms, 250 k-points, further k-points of its own for the field's response): 31 s on 4 vCPUs (Intel Xeon).", "pydefect, finite-size charge corrections, 25 runs: 2 to 5 s each on 4 vCPUs (AMD EPYC), summing to 64 s.", "Its runs, timed or not, include those on the perfect crystal, and the semilocal search for the defect's structures."]}}